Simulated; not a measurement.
{"formula": "MgAu2Sb", "space_group": "P4/mmm", "property": "Mössbauer parameters", "of": {"nucleus": "121Sb"}, "method": {"name": "r²SCAN", "program": "dft", "known_error": "In our tests its isomer shifts missed 16 measured ones by 0.5 mm/s on average, and its quadrupole couplings missed 83 measured ones of various elements, three of them Sb's, by 10% in the median."}, "notes": ["The parameters are for atoms at rest. Velocities are for the γ ray of 37.13 keV. The coupling is eQVzz, for the ground level's tabulated quadrupole moment Q of −543 mb (Stone, IAEA, INDC(NDS)-0833, 2021).", "The isomer shift is against InSb, from the density at the nucleus by a straight line that is fitted to the measured shifts of 16 sites. In our tests that line put InSb itself at +0.47 mm/s, and not at zero. How well it ranks similar crystals hasn't been tested.", "Spin–orbit coupling is left out, which can move the gradients at and beside Au and Sb. In our tests it moved some heavy elements' by next to nothing, and Bi's in Bi₂Se₃ by over half."], "values": {"sites": {"Sb": {"isomer_shift_mm_per_s": -2.47, "quadrupole_coupling_mm_per_s": 11.84, "Vzz_1e21_V_per_m2": -27.0, "asymmetry": 0.03, "Vzz_axis": "along c (towards a neighbouring Mg)"}}}, "structure": {"cell": {"a": 3.722, "c": 5.763}, "sites": [["Mg", "1a", 0, 0, 0], ["Au", "2h", 0.5, 0.5, 0.2369], ["Sb", "1b", 0, 0, 0.5]], "relaxed_in": "r²SCAN", "starting_structure": "a calculated one from the Alexandria database"}, "ground_state": {"method": "r²SCAN", "program": "dft", "energy_above_hull_meV_per_atom": 150, "magnetic_order": "none"}, "notes_on_the_results": {"notes": ["By Löwdin's projections, Sb's valence shell holds 1.88 s and 3.84 p electrons, of which the p orbital along the axis of Vzz holds 1.48 electrons, and the two across it 1.18 each on average. These counts move charge from anions to cations, so they compare only between sites with like neighbours, and to about 0.03 electron. In our tests such counts followed large changes of a gradient, but not always those of about 10%. In a few test crystals an s electron was worth about −19 mm/s of shift, and a p electron +1.", "The remaining notes are on the crystal's structure and ground state.", "The crystal's relaxation began in space group Pmmm with 4 atoms in the primitive cell, and ended within 0.03 Å of the higher symmetry of space group P4/mmm."]}, "run_times": {"this_property": ["r²SCAN single point with electric field gradients, 2 runs (4 atoms): 13 s (4,800 k-points) and 35 s (12,348 k-points) on 16 vCPUs (Intel Xeon).", "r²SCAN single point (4 atoms, 2,700 k-points): 58 s on 4 vCPUs (Intel Xeon).", "Together these used 17 vCPU-minutes."]}}